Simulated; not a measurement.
{"formula": "BiTeI", "space_group": "P2_1/m", "property": "point defect", "of": {"defect": "Te vacancy"}, "method": {"name": "HSE06 supercell at one k-point, with the atoms held where r²SCAN+rVV10 left them after a search in PBEsol, and corrected for its size", "program": "VASP 6.6.1, with our DFT code for the band gap and the permittivities, and pydefect 0.10.1 for the correction", "known_error": "Seven anion vacancies' levels were 0.5 eV from measured ones on average."}, "notes": ["Charges from +2 to −2 were calculated, in a supercell of 48 atoms whose images lie 13.5 Å apart. There, at one mean-value k-point, away from Γ, VASP relaxed 14 defect structures with PBEsol, and then, with r²SCAN+rVV10, the best at each charge that the defect held. A relaxation stops, often at its first step in the second functional, once it is predicted to gain under 4 meV more in the first or 8 meV in the second, and that gain is counted. One that runs out of steps may have up to 50 meV left. The size correction (after Kumagai and Oba) uses a static permittivity of 8 to 36 by axis.", "Only the nearest neighbours are listed, so longer bonds may be left out.", "The remaining notes are on the crystal's structure and ground state.", "Without spin–orbit coupling, the gap in r²SCAN+rVV10 of a compound of Pb, Bi or Po can be far wider than the real one, as it is in PbTe and Bi₂Te₃.", "With spin–orbit coupling a gap in r²SCAN+rVV10 is usually too narrow, so it needn't be nearer the real one than the gap without."], "caution": "Some of these results are doubtful; see the notes after them.", "values": {"host_band_gap_eV": 1.73, "stable_charges": [2, 0, -2], "further_charges_may_be_stable": true, "transition_levels": [{"charges": "+2/0", "above_valence_band_eV": 0.58, "below_conduction_band_eV": 1.15}, {"charges": "0/-2", "above_valence_band_eV": 1.25, "below_conduction_band_eV": 0.47}]}, "structure": {"cell": {"a": 6.97, "b": 4.36, "c": 7.677, "beta": 90.81}, "sites": [["Bi", "2e", 0.0129, 0.25, 0.2288], ["Te", "2e", 0.7359, 0.25, 0.9208], ["I", "2e", 0.273, 0.25, 0.5887]], "relaxed_in": "r²SCAN+rVV10", "starting_structure": "a calculated one from the Alexandria database"}, "ground_state": {"method": "r²SCAN+rVV10", "program": "our DFT code", "energy_above_hull_meV_per_atom": 10, "magnetic_order": "none"}, "notes_on_the_results": {"notes": ["VASP then ran HSE06 on five of the defect's structures and on the perfect cell, with the atoms held. Those are the states that were stable in r²SCAN or might become so, and the hybrid hasn't tested any other charge. The valence-band top is the perfect cell's highest level, moved by r²SCAN's step from its k-point to the true top, and the gap of 1.7 eV is HSE06's by our DFT code. These values leave out spin–orbit coupling, which narrows the ground state's gap by 1.02 eV.", "As the Fermi level rises through the gap, the defect's charge goes from +2 to 0, then −2. (+2/0) lies 0.58 eV above the valence-band top and 1.15 eV below the conduction-band bottom. It takes more than one electron at once (negative U), and there the charge +1 lies 0.15 eV higher. (0/−2) lies 1.25 eV above the valence-band top and 0.47 eV below the conduction-band bottom. It takes more than one electron at once (negative U), and there the charge −1 lies 0.21 eV higher.", "Counting from the valence-band top, the study from r²SCAN+rVV10's energies, in the same gap, has (+2/0) at 0.48 eV; (0/−2) at 1.25 eV.", "At a charge of +2, its 3 nearest Bi (at first 3.03 Å away) move about 0.3 Å outwards. At a charge of 0, its 3 nearest Bi (at first 3.03 Å away) move by up to 0.4 Å inwards. At a charge of −2, one Bi atom nearby moves 2.2 Å towards the site, and then has 1 Te at 2.94 Å and 2 Bi at 3.02 to 3.11 Å.", "The study in r²SCAN has these doubts, which the hybrid hasn't tested. With the Fermi level at the valence-band top, I on Te's site and a distant vacancy of I together cost 0.8 eV less, so there this vacancy may turn into such a pair. With the Fermi level at the conduction-band bottom, Bi on Te's site and a distant vacancy of Bi together cost 0.6 eV less, so there this vacancy may turn into such a pair.", "The remaining notes are on the crystal's structure and ground state.", "The crystal lies 10 meV per atom above another structure of this formula, one from the Materials Project in space group P3m1."]}, "run_times": {"this_property": ["Our DFT code, r²SCAN single point, 2 runs (6 atoms): 10 s (48 k-points) and 14 s (168 k-points) on 4 vCPUs (Intel Xeon).", "Our DFT code, r²SCAN single point with band energies, 4 runs (6 atoms): from 11 s (105 k-points, bands at 4 k-points) to 26 s (48 k-points, bands at 95 k-points) on 4 vCPUs (Intel Xeon), summing to 65 s.", "Our DFT code, HSE06 single point with band energies (6 atoms, 48 k-points, bands at 5 k-points): 60 s on 16 vCPUs (AMD EPYC).", "Our DFT code, r²SCAN DFPT Γ-point phonons, permittivity and Born charges with their ground state (6 atoms, 72 k-points, 270-point k-mesh for the density and further k-points of its own for the field's response): 55 s on 16 vCPUs (AMD EPYC).", "pydefect, finite-size charge corrections, 18 runs: 2 to 4 s each on 4 vCPUs, summing to 44 s.", "Its runs, timed or not, include those on the perfect crystal, and the semilocal search for the defect's structures."]}}